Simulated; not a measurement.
{"formula": "Sc5MgAl4", "space_group": "P4/mmm", "property": "orbital make-up of the electronic states", "method": {"name": "r²SCAN, with Löwdin's projections of the states", "program": "our DFT code", "known_error": "In our tests on 61 crystals, our DFT code and VASP agreed within 0.05 eV on a centre and 1 point on a share nine times in ten, but another choice of orbitals often changes a share by 10 to 60% of itself, and typically moves a centre by 0.1 eV, or by 0.3 for an early metal's d and 0.7 for a metal's p."}, "notes": ["Our DFT code projects the states on free atoms' orbitals, made orthogonal by Löwdin's method, and our own script averages over energy, so counts and shares are approximate.", "A shell's centre is the mean energy of the middle 80% of its filled states, over all its element's atoms, and its marks are the means around their 10% and 90% points. Its count includes its share of the bonds, so a formally empty shell has one too.", "Energies are from the Fermi level, and states are counted down to −17 eV. A shell may have gaps between its marks, so its centre is a mean and needn't be a level. Weight in a distant band can pull a mark far out, and the centre too.", "Densities of states are of both spins, and are converged to about 5%, except beside narrow peaks and in dips. Those at the Fermi level are averaged over about 0.1 eV, so beside a steep edge they take in its tail.", "The rest of the states lies in shells that aren't named, such as most elements' outer s, or in no orbital, as between the atoms. Most metals' empty p shells aren't projected on, so their neighbours' counts and shares take in part of that weight.", "The d shell of Sc is wide enough to take in part of the neighbours' states, so its weight in the filled states and at the Fermi level can be too high."], "structure": {"cell": {"a": 3.41, "c": 17.123}, "sites": [["Sc", "1a", 0, 0, 0], ["Sc", "2g", 0, 0, 0.1935], ["Sc", "2g", 0, 0, 0.3893], ["Mg", "1d", 0.5, 0.5, 0.5], ["Al", "2h", 0.5, 0.5, 0.0966], ["Al", "2h", 0.5, 0.5, 0.2925]], "relaxed_in": "r²SCAN", "starting_structure": "a calculated one from the Materials Project"}, "values": {"filled_shells": {"Sc 3d": {"electrons_per_atom": 2.0, "centre_eV": -1.64, "lower_mark_eV": -4.4, "upper_mark_eV": -0.3}, "Al 3p": {"electrons_per_atom": 2.4, "centre_eV": -2.62, "lower_mark_eV": -5.7, "upper_mark_eV": -0.9}}, "states_at_the_fermi_level_per_eV_per_atom": 0.48, "mean_states_per_eV_per_atom_in_ranges_from_the_fermi_level": {"−1.5 to 0 eV": 0.57, "−0.3 to 0 eV": 0.49, "0 to 0.3 eV": 0.48, "0 to 1.5 eV": 1.05}, "shares_at_the_fermi_level_percent": {"Sc 3d": 75, "Al 3p": 10, "the rest": 14}, "states_at_the_fermi_level_per_eV_per_atom_of_its_element": {"Sc 3d": 0.72, "Al 3p": 0.13}}, "ground_state": {"method": "r²SCAN", "program": "our DFT code", "energy_above_hull_meV_per_atom": 20, "magnetic_order": "none"}, "notes_on_the_results": {"notes": ["Within 1.5 eV of the Fermi level the density of states, per eV and atom and averaged over about 0.1 eV, is highest (1.47) at +1.15 eV. Within 1.5 eV of the Fermi level it is lowest (0.45) at −0.10 eV."]}, "run_times": {"this_property": ["Our DFT code, r²SCAN single point with density of states (10 atoms, 300 k-points, 1,444-point k-mesh for the density of states): 11 s on 16 vCPUs (AMD EPYC)."]}}